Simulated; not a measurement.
{"material": "amorphous Al₆₈Mg₃₂ oxynitride with 18% N", "family": "silicate glasses and oxynitrides", "design": {"base": "Al", "second": "Mg", "second_percent": 32, "third": null, "third_percent": 0, "fourth": null, "fourth_percent": 0, "nitrogen": 18}, "nominal_atomic_percent": {"Al": 30.5, "Mg": 14.35, "N": 9.93, "O": 45.22}, "method": "One cell of this glass, which learned potentials quenched from the melt and DFT then relaxed. One cell's values scatter about the glass's. Springs kept the hot anions from pairing. So fast a quench leaves more disorder than a real glass has, and the composition may really crystallise or unmix. VASP then calculated the cells in r²SCAN+rVV10 at one k-point, without spin. A cell counts as relaxed if no force is over 0.15 eV/Å. A learned potential proposes how the ions follow a strain or a field, and directions in which it slides are pinned. That can leave one cell's modulus a fifth too high. The moduli are Voigt's averages, an upper bound. Neighbours are counted within 1.32 times the cation's usual distance to its three nearest anions, and their means are over the cations. The mean bond length averages each kind of bond's median. The formation energy is from the elements' crystals and molecules, whose runs had their own cutoff and k-meshes, with no correction. The electrons' responses are plain r²SCAN's. The spectrum is of independent electrons on a finer mesh, with the empty bands raised by HSE06's shift. Tauc's line is fitted where α is 30,000 to 200,000 per cm, and no gap is given where it ends well below the cells' lowest transitions. The index is at 633 nm, from ε∞ in a finite field, with that spectrum's dispersion.", "check_against_measurements": {"summary": "Against measurements on dense films and bulk glasses of oxides and oxynitrides, this method's mean error, and its root-mean-square error in a change, were: density 1% low and 5% (45 cases); Young's modulus 18% low and 21% (29 cases); index 1% high and 3% (34 cases); dielectric constant κ 3% low and 37% (76 cases); Tauc gap 13% low and 23% (31 cases, and 1 with no value). Over amorphous materials of all sorts, they were 1% high and 2% for 50 bond lengths, and 1% high and 13% for 53 coordination numbers. No formation energy or thermal conductivity was compared.", "properties": {"density": {"bar": "met", "least_change_taken_as_resolved": "12%"}, "Young's modulus": {"bar": "missed, with an error in a change of 21% (23% among films), against a bar of 11% and 64% for predicting no change", "least_change_taken_as_resolved": "26%"}, "refractive index": {"bar": "missed, with an error in a change of 4.1% among films, against a bar of 3.5% and 19% for predicting no change", "least_change_taken_as_resolved": "7%"}, "dielectric constant κ": {"bar": "missed, with an error in a change of 37% (45% among films), against a bar of 15% and 90% for predicting no change", "least_change_taken_as_resolved": "57%"}, "Tauc gap": {"bar": "missed, with an error in a change of 23%, against a bar of 9% and 39% for predicting no change", "least_change_taken_as_resolved": "26%"}, "mean bond length": {"bar": "missed, with an error in a change of 2.7% among films, against a bar of 2% and 22% for predicting no change", "least_change_taken_as_resolved": "4%"}, "mean coordination number": {"bar": "missed, with an error in a change of 13% (15% among films), against a bar of 10% and 69% for predicting no change", "least_change_taken_as_resolved": "17%"}}}, "atoms_in_the_cell": {"Al": 29, "Mg": 14, "N": 9, "O": 44}, "density_g_per_cm3": 3.015, "youngs_modulus_gpa": 148.798, "mean_coordination": 4.465, "mean_bond_length_angstrom": 1.899, "formation_energy_ev_per_atom": -2.764, "static_dielectric_constant": 10.914, "refractive_index": 1.739, "tauc_gap_ev": 4.421, "bulk_modulus_gpa": 119.821, "shear_modulus_gpa": 57.539, "electronic_dielectric_constant": 2.959, "hse06_gap_between_levels_at_gamma_ev": 3.827, "failures": [], "structure_from_the_learned_potential": {"cubic_cell_side_angstrom": 10.264, "positions_angstrom": {"Al": [[7.7, 0.224, 2.709], [1.828, 1.657, 6.332], [5.05, 1.629, 6.283], [2.372, 6.172, 4.522], [3.433, 4.771, 2.471], [5.695, 6.542, 3.513], [9.431, 3.884, 9.502], [7.598, 6.689, 8.016], [8.638, 3.365, 1.713], [0.002, 9.022, 1.082], [6.513, 5.083, 0.583], [0.258, 9.526, 6.709], [4.518, 3.504, 8.247], [7.189, 3.425, 7.795], [10.03, 0.897, 4.064], [10.225, 6.487, 6.439], [0.046, 8.271, 3.843], [3.283, 5.393, 10.116], [5.575, 2.437, 2.292], [8.203, 7.443, 2.041], [2.624, 7.517, 7.363], [0.464, 3.57, 4.254], [3.566, 0.492, 0.969], [5.869, 4.635, 6.002], [5.555, 8.583, 5.961], [7.888, 8.304, 4.947], [7.304, 9.74, 7.442], [3.128, 8.177, 10.101], [8.857, 0.889, 8.96]], "Mg": [[8.371, 5.302, 4.236], [7.426, 1.596, 5.033], [9.777, 3.324, 6.711], [0.436, 1.387, 1.578], [1.523, 0.028, 9.351], [0.609, 5.755, 2.298], [2.201, 4.67, 7.292], [2.984, 1.556, 3.62], [3.807, 10.097, 7.643], [1.605, 2.849, 9.639], [3.227, 8.226, 2.751], [6.072, 8.014, 0.593], [5.781, 1.458, 9.483], [0.534, 6.601, 9.494]], "N": [[3.922, 6.283, 3.539], [0.029, 9.745, 2.756], [6.363, 2.88, 6.212], [2.751, 6.761, 9.028], [5.916, 0.062, 6.394], [7.201, 8.014, 6.752], [8.767, 7.237, 3.722], [1.796, 6.37, 6.246], [8.721, 2.653, 8.344]], "O": [[8.314, 4.711, 0.285], [3.421, 1.358, 5.608], [6.453, 5.338, 4.541], [4.037, 8.312, 6.729], [0.811, 0.413, 5.517], [1.773, 4.712, 3.701], [9.896, 0.12, 10.169], [3.315, 10.183, 2.603], [9.999, 8.187, 5.679], [1.343, 3.293, 5.973], [0.555, 4.564, 8.684], [10.128, 2.975, 0.561], [9.074, 10.168, 7.461], [8.754, 1.618, 2.3], [4.299, 4.563, 6.839], [2.108, 1.354, 0.527], [5.048, 1.423, 0.933], [1.056, 2.056, 3.412], [3.663, 9.815, 9.586], [6.035, 3.482, 9.153], [4.687, 5.035, 0.86], [4.061, 3.133, 2.92], [9.518, 4.346, 2.947], [1.478, 7.351, 3.447], [3.093, 3.957, 9.082], [6.811, 3.6, 1.791], [6.715, 6.663, 9.571], [1.504, 1.505, 8.041], [9.424, 6.803, 8.026], [7.131, 5.138, 7.264], [9.686, 7.266, 1.033], [8.278, 10.065, 4.455], [4.252, 7.973, 1.113], [9.292, 2.373, 4.961], [7.184, 0.216, 9.072], [2.143, 5.219, 1.182], [9.622, 5.026, 5.669], [7.482, 9.051, 1.657], [6.692, 6.474, 1.944], [1.514, 8.621, 0.323], [6.092, 8.113, 4.327], [4.445, 1.752, 7.998], [6.367, 1.262, 3.349], [1.648, 9.045, 7.68]]}}, "structure_relaxed_by_dft": {"cubic_cell_side_angstrom": 10.245, "positions_angstrom": {"Al": [[7.649, 0.235, 2.706], [1.82, 1.654, 6.324], [5.041, 1.628, 6.266], [2.372, 6.154, 4.518], [3.422, 4.769, 2.468], [5.687, 6.536, 3.501], [9.42, 3.884, 9.488], [7.589, 6.68, 8.008], [8.617, 3.356, 1.706], [0.012, 9.01, 1.078], [6.498, 5.082, 0.582], [0.251, 9.507, 6.701], [4.503, 3.499, 8.227], [7.172, 3.422, 7.79], [10.007, 0.886, 4.059], [10.197, 6.477, 6.42], [0.055, 8.258, 3.828], [3.274, 5.373, 10.097], [5.56, 2.443, 2.293], [8.183, 7.429, 2.027], [2.621, 7.498, 7.342], [0.454, 3.561, 4.252], [3.576, 0.478, 0.976], [5.861, 4.632, 5.994], [5.549, 8.566, 5.939], [7.895, 8.287, 4.944], [7.286, 9.71, 7.439], [3.131, 8.159, 10.073], [8.84, 0.887, 8.952]], "Mg": [[8.35, 5.282, 4.218], [7.42, 1.595, 5.037], [9.758, 3.318, 6.704], [0.434, 1.378, 1.583], [1.536, 0.026, 9.335], [0.603, 5.736, 2.307], [2.193, 4.663, 7.281], [2.973, 1.552, 3.611], [3.813, 10.072, 7.603], [1.603, 2.832, 9.628], [3.224, 8.202, 2.75], [6.064, 8.017, 0.582], [5.758, 1.45, 9.46], [0.544, 6.599, 9.476]], "N": [[3.916, 6.271, 3.534], [0.061, 9.733, 2.748], [6.351, 2.877, 6.207], [2.764, 6.741, 9.002], [5.899, 0.058, 6.397], [7.185, 7.991, 6.736], [8.763, 7.218, 3.705], [1.78, 6.358, 6.236], [8.702, 2.645, 8.337]], "O": [[8.3, 4.706, 0.287], [3.41, 1.354, 5.597], [6.443, 5.33, 4.531], [4.019, 8.294, 6.683], [0.809, 0.411, 5.511], [1.765, 4.699, 3.695], [9.887, 0.117, 10.151], [3.329, 10.158, 2.612], [9.958, 8.178, 5.664], [1.343, 3.289, 5.968], [0.557, 4.562, 8.662], [10.118, 2.968, 0.561], [9.052, 10.151, 7.452], [8.721, 1.608, 2.276], [4.286, 4.567, 6.825], [2.116, 1.343, 0.536], [5.053, 1.413, 0.94], [1.05, 2.051, 3.407], [3.666, 9.798, 9.554], [6.015, 3.482, 9.146], [4.675, 5.028, 0.862], [4.041, 3.129, 2.908], [9.499, 4.326, 2.943], [1.477, 7.329, 3.444], [3.079, 3.941, 9.067], [6.796, 3.6, 1.794], [6.701, 6.655, 9.559], [1.486, 1.502, 8.032], [9.413, 6.797, 8.012], [7.128, 5.129, 7.258], [9.665, 7.266, 1.016], [8.273, 10.055, 4.431], [4.248, 7.97, 1.109], [9.276, 2.367, 4.956], [7.167, 0.208, 9.066], [2.129, 5.216, 1.179], [9.606, 5.011, 5.648], [7.457, 9.041, 1.658], [6.674, 6.465, 1.939], [1.524, 8.606, 0.319], [6.097, 8.099, 4.312], [4.425, 1.749, 7.979], [6.336, 1.275, 3.367], [1.639, 9.02, 7.668]]}}, "run_times": ["melt and quench on the learned potential PET-MAD-S 1.6 (with VASP's single points, to correct its pressure), 6 runs (96 to 98 atoms): 5,307 to 5,393 s each on 4 vCPUs (AMD EPYC).", "r²SCAN+rVV10 relaxation in VASP, 6 runs (96 to 98 atoms): 162 to 353 s each on 16 vCPUs (AMD EPYC, Intel Xeon).", "r²SCAN response to a field in VASP, 4 runs (96 to 98 atoms): 753 to 1,519 s each on 16 vCPUs (AMD EPYC).", "r²SCAN+rVV10 force constants in VASP, 4 runs (96 to 98 atoms): 373 to 791 s each on 16 vCPUs (AMD EPYC, Intel Xeon).", "r²SCAN+rVV10 elastic constants in VASP, 6 runs (96 to 98 atoms): 526 to 1,005 s each on 16 vCPUs (AMD EPYC, Intel Xeon).", "HSE06 levels in VASP, 4 runs (96 to 98 atoms): 101 to 155 s each on 16 vCPUs (AMD EPYC, Intel Xeon).", "r²SCAN optical spectrum in VASP, 4 runs (96 to 98 atoms): 291 to 430 s each on 16 vCPUs (AMD EPYC)."]}